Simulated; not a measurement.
{"what": "the Si 2p and O 1s XPS lines at a defect", "defect": "a vacancy of O", "place": "1.7 Å into the amorphous SiO₂ from interface 2, 4H-SiC(11-20) under SiO₂", "stack": "SiO₂ on 4H-SiC(11-20)", "series": ["XPS lines: the O vacancy in a stack of SiO₂ on 4H-SiC(11-20), by its depth at interface 2, 4H-SiC(11-20) under SiO₂"], "model": "The clean cell has 247 atoms and is 10.7 × 10.1 Å in the plane. It repeats 15 Å of 4H-SiC and 11 Å of amorphous SiO₂, with no vacuum. In the plane the 4H-SiC has r²SCAN's lattice constant (a = 3.078 Å). The film is one small, fully bonded network of about 2.2 g/cm³, which stands in for the glass. Interface 1 has seven Si–O, four C–Si and three C–O bonds to the film. Interface 2 has seven Si–O, five C–Si and two C–O bonds to the film. The cell is one of 48 networks that were annealed by switching bonds under a model of springs, with four H atoms on chosen sorts of site. The learned potential PET-MAD relaxed the lowest, and r²SCAN chose among eight for a low energy, a clean gap, a small field in the channel and a usual density. The cell was aged until 47 anneals and pushes with PET-MAD proposed nothing that r²SCAN put 0.01 eV lower. r²SCAN then relaxed its atoms and its period. A real interface has many local structures, and this is only one.", "method": "XPS binding energies by ΔSCF in VASP 6.6.1, with plane waves to 420 eV and PAW potentials, in the screened hybrid HSE06, the meta-GGA r²SCAN and the GGA PBEsol, each self-consistent. A binding energy is the total energy with one core electron taken from one atom, less the ground state's, with the atoms held. The valence electrons relax about the hole. The hole is spherical and has no spin, and the other core electrons are frozen, so there are no multiplets, spin–orbit splittings, satellites or widths. The structures were relaxed beforehand in our DFT code's HSE06. The runs have the one k-point (¼, ¼, ¼). The electron leaves the cell, and the hole's periodic images are removed by this study's own solution of Komsa and Pasquarello's model, with the layers' calculated optical permittivities. That leaves a lone hole at its nearest interface, with the thick layer on each side going on for ever, and with any layer of under 8.5 Å between them as it is. No layer has free carriers. The defect has the lowest form that a search found near its site, from starts that were built by rule or proposed by learned potentials. It's named as it was built, and its bonds show what it became. Only a few of the added and near atoms have a hole. Most near ones were picked for a bond to an added atom or for the largest change of their potential in our DFT code, so they aren't typical. Each charge has the spin that a search for lower electronic states found in our DFT code, and keeps it with the hole. Of the charges that stayed at the defect, those given are up to three that HSE06 has lowest as the Fermi level crosses the gap of 4H-SiC, with the one at its top, and the neutral one of a bare O vacancy. None under −4 was tried, and those over +4 only for some impurities and added protons. The defect's own images are removed by that model too, with static permittivities, and its cell is lined up with the clean stack at the far atoms. The PAW files are C, H, O and Si_GW. VASP's warning from BRMIX comes once, as a charged cell's run starts from neutral atoms' densities, and is harmless there. Where mixing didn't settle, a run went on by direct minimisation, and any error from FEXCP is that first try's.", "known_errors": "Against measurements, this study's HSE06 values (r²SCAN's at metals) were off on average by 0.32 eV (28.4%) in 55 shifts of atoms at interfaces or defects (with the right sign in 50 of the 51 of 0.3 eV or more), 0.33 eV (12.1%) in 16 shifts between layers (with the right sign in 16 of the 16 of 0.3 eV or more) and 0.42 eV (42% of a typical shift of 1 eV) in 38 lines counted from another element's or from a metal's Fermi level. Our marks are 25% with nine right signs in ten for each of the first two groups, and 0.5 eV for the third. By those, the first misses. Without GeO₂'s values, whose miss led us to change Ge's PAW file, the first group was 0.29 eV (26.6%) off, and the first misses. 49 more measured values have no calculated one. A measured peak's assignment to a bonding is itself often inferred, and some were measured on another shell, as Ga's and Ge's 3d. Of the shifts in the first two groups, Si's 36 were 0.20 eV (10.8%) off; O's 12 were 0.50 eV (32.1%) off. As a test of the frozen core, HSE06's shifts between gas molecules were set against all-electron ΔSCF in PySCF: Si 2p was, on average over 5 shifts, 0.26 eV (12%) too large; O 1s was, on average over 15 shifts, 0.02 eV (1%) off. In r²SCAN, a cell of twice the area moved six shifts in three clean stacks by up to 0.04 eV (4% of a shift of 1 eV), and a 4 × 4 mesh of k-points by up to 0.01. A shift between two layers includes this model's interface dipole. Its error can only be judged from the band offsets, which have the functional's own error too. Over this study's defects the size checks average 0.02, 0.03 and 0.07 eV at charges 0, ±1 and ±2 (about 9, 3 and 6% of the initial-state changes), though far-reaching forms have none. At ±3 and ±4, where few have one, the correction for the defect's images averages 0.4 eV (25%). No higher charge has one, so those are the least sure. ", "notes": ["With the defect in charge +2, a neighbouring H has moved into the vacant site; the stack's own bond Si9–H164 has broken.", "A hole and its periodic images can pull an empty level under the filled ones, and the lowest state then has electrons in that level, which sudden photoemission need not put there. Where that happened or was likely, or the run didn't settle, the value is instead that of the state which direct minimisation reaches from the ground state's orbitals, with no empty bands, of which VASP warns. That is so in r²SCAN for Si166 in charge +2, and in PBEsol for Si180 in charge +2.", "No value is given where the hole pulls an empty level under the filled ones, and draws electrons into it, which sudden photoemission need not do. That is so in PBEsol for Si166 in charge +2.", "No value is given where the far atoms' levels don't move as a lone hole would move them, so that its images can't be removed. That is so in PBEsol for O247 in charge +2."], "conventions": "A shift is positive where the binding energy is higher, and counts from a layer's mean line in the clean stack: Si 2p from that of the 4H-SiC and O 1s from that of the amorphous SiO₂. A mean line is that of the layer's regular inner atoms, with their mean initial state and the mean screening of up to three of them. A shift's initial-state part is that of the core's Kohn–Sham level in the ground state, and its final-state part is the rest, which comes from how the hole is screened. Each binding energy is calculated as a difference from the same line in a gas, and put on an absolute scale by the measured Si 2p at 107.3 eV in SiH₄ (as given in Ozaki, arXiv:1607.05544, 2016) and O 1s at 539.9 eV in H₂O (as given in Huang, J. Chem. Theory Comput., 20, 7990, 2024). A shift uses no measured value. The valence edge of 4H-SiC is its bulk's, at the layer's middle in the clean stack, in each functional's own bands, and a crystal's includes spin–orbit coupling. Its distance from this cell's last filled level is our DFT code's, with r²SCAN's for PBEsol. A measurement from the Fermi level is higher by that level's height over the edge. An IAO charge is an atom's charge in our DFT code's intrinsic atomic orbitals, in HSE06, without the hole. Atoms keep their numbers in the clean stack. A depth counts from the plane that divides two layers, which an interface's own atoms can lie on either side of. Both interfaces are 4H-SiC(11-20) under SiO₂. Added atoms follow the last. A change is an atom's binding energy with the defect, less its own in the clean stack. Places in Å count from the defect's centre, with z across the layers. A size check is what a cell of twice the area, relaxed again, would add to a line's initial-state part, going by the potential at that atom in our DFT code's HSE06. The values don't include it.", "mean_lines_of_the_clean_stack": [{"line": "Si 2p", "layer": "4H-SiC", "inner_atoms": 48, "of_which_a_hole_counts_in_the_mean": 1, "shift_eV": "the zero", "Si 2p binding energy from the valence edge of 4H-SiC, eV": {"HSE06": 99.23, "r²SCAN": 99.61, "PBEsol": 99.81}, "standard_deviation_of_their_initial_state_shifts_in_PBEsol_eV": 0.04, "slope_of_the_layer's_initial_state_shifts_along_z_in_PBEsol_eV_per_nm": -0.04, "part of the line that is screening by the other layers, in the continuum model, eV": 0.04}, {"line": "Si 2p", "layer": "amorphous SiO₂", "inner_atoms": 14, "of_which_a_hole_counts_in_the_mean": 3, "shift_eV": {"HSE06": 2.46, "r²SCAN": 2.53, "PBEsol": 2.36}, "Si 2p binding energy from the valence edge of 4H-SiC, eV": {"HSE06": 101.69, "r²SCAN": 102.14, "PBEsol": 102.17}, "standard_deviation_of_their_initial_state_shifts_in_PBEsol_eV": 0.17, "slope_of_the_layer's_initial_state_shifts_along_z_in_PBEsol_eV_per_nm": -0.17, "part of the line that is screening by the other layers, in the continuum model, eV": -0.17}, {"line": "O 1s", "layer": "amorphous SiO₂", "inner_atoms": 26, "of_which_a_hole_counts_in_the_mean": 3, "shift_eV": "the zero", "O 1s binding energy from the valence edge of 4H-SiC, eV": {"HSE06": 530.8, "r²SCAN": 531.32, "PBEsol": 531.57}, "standard_deviation_of_their_initial_state_shifts_in_PBEsol_eV": 0.13, "slope_of_the_layer's_initial_state_shifts_along_z_in_PBEsol_eV_per_nm": -0.17, "part of the line that is screening by the other layers, in the continuum model, eV": -0.19}], "the_same_atoms_in_the_clean_stack": [{"atom": "Si166", "place": "1.4 Å into the amorphous SiO₂ from interface 2", "bonds_angstrom": {"O208": 1.617, "O193": 1.628, "O200": 1.666, "C16": 1.992}, "iao_charge": 1.65, "Si 2p shift, eV": {"HSE06": 1.94, "r²SCAN": 1.99, "PBEsol": 1.82}, "parts_of_PBEsol's_shift_eV": {"initial_state": 0.99, "final_state": 0.83}}, {"atom": "Si180", "place": "0.6 Å into the amorphous SiO₂ from interface 2", "bonds_angstrom": {"O239": 1.623, "O200": 1.638, "O226": 1.651, "C10": 1.84}, "iao_charge": 1.65, "Si 2p shift, eV": {"HSE06": 1.7, "r²SCAN": 1.75, "PBEsol": 1.58}, "parts_of_PBEsol's_shift_eV": {"initial_state": 0.78, "final_state": 0.8}}, {"atom": "O247", "place": "0.5 Å into the amorphous SiO₂ from interface 2", "bonds_angstrom": {"Si186": 1.623, "Si1": 1.649}, "bond_angles_degrees": [118], "iao_charge": -0.9, "O 1s shift, eV": {"HSE06": -0.72, "r²SCAN": -0.73, "PBEsol": -0.75}, "parts_of_PBEsol's_shift_eV": {"initial_state": 0.04, "final_state": -0.79}}], "with_the_defect": [{"charge": "+2", "net_spin_moment_mu_B": 0, "Fermi levels at which our DFT code's HSE06 has it lowest of the charges that stayed at the defect, in eV over the valence edge of 4H-SiC where that layer comes nearest, in a gap of 3.13 eV": [0.0, 1.08], "place": "1.7 Å into the amorphous SiO₂ from interface 2", "new_bonds_angstrom": {"H164–Si180": 1.46, "Si166–O247": 1.85}, "broken_bonds_angstrom": {"Si9–H164": 3.49}, "atoms_with_a_hole": [{"atom": "Si166", "which": "2.5 Å from the defect's centre", "place": "1.0 Å into the amorphous SiO₂ from interface 2", "bonds_angstrom": {"O208": 1.604, "O193": 1.653, "O247": 1.851, "C16": 1.876}, "iao_charge": 1.62, "Si 2p shift, eV": {"HSE06": 3.86, "r²SCAN": 3.8}, "change_eV": {"HSE06": 1.91, "r²SCAN": 1.82}, "size_check_eV": 0.03}, {"atom": "Si180", "which": "1.7 Å from the defect's centre", "place": "0.7 Å into the amorphous SiO₂ from interface 2", "bonds_angstrom": {"H164": 1.459, "O239": 1.631, "O226": 1.637, "C10": 1.882}, "iao_charge": 1.36, "Si 2p shift, eV": {"HSE06": 2.21, "r²SCAN": 2.18, "PBEsol": 2.03}, "parts_of_PBEsol's_shift_eV": {"initial_state": 1.33, "final_state": 0.7}, "change_eV": {"HSE06": 0.5, "r²SCAN": 0.43, "PBEsol": 0.45}, "parts_of_PBEsol's_change_eV": {"initial_state": 0.55, "final_state": -0.1}, "size_check_eV": -0.04}, {"atom": "O247", "which": "4.2 Å from the defect's centre", "place": "0.6 Å into the amorphous SiO₂ from interface 2", "bonds_angstrom": {"Si186": 1.755, "Si1": 1.798, "Si166": 1.851}, "bond_angles_degrees": [87, 113, 126], "iao_charge": -0.82, "O 1s shift, eV": {"HSE06": 1.84, "r²SCAN": 1.77}, "change_eV": {"HSE06": 2.56, "r²SCAN": 2.5}, "size_check_eV": 0.08}], "near_atoms_angstrom": {"H164": [-0.33, 0.74, -0.3], "Si180": [0.12, 1.37, 0.93], "O239": [1.68, 1.0, 1.2], "Si166": [1.79, -1.66, 0.62], "C10": [-0.81, 0.62, 2.39], "O193": [2.49, -0.63, -0.47], "O208": [0.8, -2.51, -0.33], "Si9": [-0.62, -1.16, 2.61], "O246": [0.24, 0.43, -3.11], "O232": [0.54, 2.58, -1.75], "C16": [1.02, -1.9, 2.32], "O226": [-0.1, 2.99, 1.06], "O224": [-2.88, -1.63, -0.3], "O195": [-1.7, -1.13, -2.63], "Si190": [-0.37, 1.9, -2.91], "O225": [-1.88, 1.86, -2.31], "O222": [-3.31, 0.53, 1.09], "O247": [3.56, -2.01, 1.04]}, "PBEsol's initial-state changes of the near atoms' lines, with no hole, eV": {"Si180 2p": 0.55, "O239 1s": 1.22, "Si166 2p": 1.9, "C10 1s": 1.61, "O193 1s": 1.37, "O208 1s": 1.36, "Si9 2p": 2.39, "O246 1s": 0.61, "O232 1s": 0.56, "C16 1s": 1.48, "O226 1s": 0.71, "O224 1s": 0.99, "O195 1s": 0.69, "Si190 2p": 0.53, "O225 1s": 0.54, "O222 1s": 0.85}}, {"charge": "0", "net_spin_moment_mu_B": 0, "Fermi levels at which our DFT code's HSE06 has it lowest of the charges that stayed at the defect, in eV over the valence edge of 4H-SiC where that layer comes nearest, in a gap of 3.13 eV": [1.09, 3.13], "place": "1.7 Å into the amorphous SiO₂ from interface 2", "atoms_with_a_hole": [{"atom": "Si166", "which": "1.6 Å from the defect's centre", "place": "1.3 Å into the amorphous SiO₂ from interface 2", "bonds_angstrom": {"O208": 1.635, "O193": 1.641, "C16": 2.013, "Si180": 2.481}, "iao_charge": 1.24, "Si 2p shift, eV": {"HSE06": 1.17, "r²SCAN": 1.16, "PBEsol": 1.07}, "parts_of_PBEsol's_shift_eV": {"initial_state": 0.83, "final_state": 0.24}, "change_eV": {"HSE06": -0.78, "r²SCAN": -0.83, "PBEsol": -0.74}, "parts_of_PBEsol's_change_eV": {"initial_state": -0.16, "final_state": -0.58}, "size_check_eV": 0.0}, {"atom": "Si180", "which": "1.5 Å from the defect's centre", "place": "0.6 Å into the amorphous SiO₂ from interface 2", "bonds_angstrom": {"O239": 1.636, "O226": 1.692, "C10": 1.859, "Si166": 2.481}, "iao_charge": 1.16, "Si 2p shift, eV": {"HSE06": 0.92, "r²SCAN": 0.9, "PBEsol": 0.83}, "parts_of_PBEsol's_shift_eV": {"initial_state": 0.62, "final_state": 0.21}, "change_eV": {"HSE06": -0.78, "r²SCAN": -0.84, "PBEsol": -0.75}, "parts_of_PBEsol's_change_eV": {"initial_state": -0.16, "final_state": -0.59}, "size_check_eV": 0.0}, {"atom": "O247", "which": "4.5 Å from the defect's centre", "place": "0.5 Å into the amorphous SiO₂ from interface 2", "bonds_angstrom": {"Si186": 1.623, "Si1": 1.65}, "bond_angles_degrees": [118], "iao_charge": -0.9, "O 1s shift, eV": {"HSE06": -0.73, "r²SCAN": -0.74, "PBEsol": -0.75}, "parts_of_PBEsol's_shift_eV": {"initial_state": 0.05, "final_state": -0.8}, "change_eV": {"HSE06": -0.01, "r²SCAN": 0.0, "PBEsol": 0.0}, "parts_of_PBEsol's_change_eV": {"initial_state": 0.0, "final_state": 0.0}, "size_check_eV": -0.01}], "near_atoms_angstrom": {"Si180": [0.2, 1.11, 1.02], "Si166": [1.01, -1.14, 0.38], "O239": [1.83, 1.07, 1.23], "O208": [0.39, -2.4, -0.47], "O193": [2.4, -0.76, -0.4], "H164": [-1.53, -1.64, 1.25], "C10": [-0.8, 0.61, 2.5], "Si9": [-0.81, -1.25, 2.47], "O226": [-0.13, 2.77, 1.02], "C16": [0.96, -1.86, 2.26], "O246": [0.12, 0.35, -3.08], "O232": [0.47, 2.53, -1.74], "Si190": [-0.44, 1.84, -2.88], "O195": [-1.78, -1.3, -2.68], "O222": [-3.28, 0.52, 1.08], "O224": [-3.08, -1.64, -0.42], "O225": [-1.96, 1.84, -2.32], "O247": [3.8, -2.09, 1.18]}, "PBEsol's initial-state changes of the near atoms' lines, with no hole, eV": {"Si180 2p": -0.16, "Si166 2p": -0.16, "O239 1s": 0.05, "O208 1s": 0.07, "O193 1s": 0.01, "C10 1s": -0.01, "Si9 2p": -0.04, "O226 1s": -0.22, "C16 1s": -0.1, "O246 1s": 0.11, "O232 1s": 0.08, "Si190 2p": 0.05, "O195 1s": 0.04, "O222 1s": 0.0, "O224 1s": 0.03, "O225 1s": 0.03}}], "agreement_of_the_functionals_on_the_changes": {"margin": 0.1, "all methods": {"on_each_atom's_sign": {"agree": 5, "disagree": 0, "too_close_to_tell": 1}, "on_each_pair's_order": {"agree": 14, "disagree": 0, "too_close_to_tell": 1}}, "r²SCAN against HSE06": {"on_each_atom's_sign": {"agree": 5, "disagree": 0, "too_close_to_tell": 1}, "on_each_pair's_order": {"agree": 14, "disagree": 0, "too_close_to_tell": 1}, "mean_difference": -0.0533, "mean_absolute_difference_as_percent_of_the_mean_size": 5.2, "mean_absolute_difference_in_changes_between_atoms_as_percent_of_their_mean_size": 2.2}, "PBEsol against HSE06": {"on_each_atom's_sign": {"agree": 3, "disagree": 0, "too_close_to_tell": 1}, "on_each_pair's_order": {"agree": 5, "disagree": 0, "too_close_to_tell": 1}, "mean_difference": 0.0075, "mean_absolute_difference_as_percent_of_the_mean_size": 6.3, "mean_absolute_difference_in_changes_between_atoms_as_percent_of_their_mean_size": 6.3}}, "median minutes for one hole on 32 CPUs, with each functional starting from the last one's orbitals": {"PBEsol": 2.3, "r²SCAN": 3.1, "HSE06": 14.2}, "run_times": ["single points of the ground state in VASP, in PBEsol, then r²SCAN, then HSE06, 3 runs (246 to 247 atoms): 1,082 to 1,830 s each on 32 vCPUs (AMD EPYC, Intel Xeon).", "single points with a core hole in VASP, in PBEsol, then r²SCAN, then HSE06, 16 runs (246 to 247 atoms): 921 to 2,371 s each on 32 vCPUs (AMD EPYC, Intel Xeon).", "single points with a core hole and no empty bands in VASP, from PBEsol's ground state, in PBEsol, then r²SCAN (246 atoms): 509 s on 32 vCPUs (AMD EPYC).", "single points with a core hole and no empty bands in VASP, from PBEsol's ground state, in PBEsol (246 atoms): 305 s on 32 vCPUs (AMD EPYC)."]}